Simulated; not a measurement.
{"formula": "AgCuHgGeS4", "space_group": "I-4", "property": "point defect", "of": {"defect": "interstitial H"}, "method": {"name": "HSE06 supercell at one k-point, with the atoms held where r²SCAN left them after a search in PBEsol, and corrected for its size", "program": "VASP 6.6.1, with our DFT code for the band gap and the permittivities, and pydefect 0.10.1 for the correction", "known_error": "Hydrogen's levels were 0.09 eV from measured ones on average in eight semiconductors."}, "notes": ["Only its likeliest places were calculated, so a lower one may have been missed. Only the nearest neighbours are listed, so longer bonds may be left out.", "A shallow level's depth isn't the hybrid's own, since the model takes its mass and permittivity from the study in r²SCAN.", "The remaining notes are on the crystal's structure and ground state.", "r²SCAN puts Cu's and Ag's filled d levels too high, so such a compound's gap is typically 0.6 to 1.1 eV too narrow, and can close."], "caution": "Some of these results are doubtful; see the notes after them.", "structure": {"cell": {"a": 5.632, "c": 10.804}, "sites": [["Ag", "2a", 0, 0, 0], ["Cu", "2b", 0, 0, 0.5], ["Hg", "2c", 0, 0.5, 0.25], ["Ge", "2d", 0, 0.5, 0.75], ["S", "8g", 0.2051, 0.2579, 0.6237]], "relaxed_in": "r²SCAN", "starting_structure": "a calculated one from the Open Quantum Materials Database"}, "values": {"host_band_gap_eV": 1.04, "stable_charges": [1, 0], "transition_levels": [{"charges": "+1/0", "above_valence_band_eV": 1.04, "below_conduction_band_eV": 0.0, "kind": "shallow donor"}]}, "ground_state": {"method": "r²SCAN", "program": "our DFT code", "energy_above_hull_meV_per_atom": 6, "magnetic_order": "none"}, "notes_on_the_results": {"notes": ["Charges from +1 to −1 were calculated, in a supercell of 48 atoms whose images lie 10.4 Å apart. There, at one mean-value k-point, away from Γ, VASP relaxed eleven defect structures with PBEsol, and then, with r²SCAN, the best at each charge that the defect held. A relaxation stops, often at its first step in the second functional, once it is predicted to gain under 4 meV more in the first or 8 meV in the second, and that gain is counted. One that runs out of steps may have up to 50 meV left. The size correction (after Kumagai and Oba) uses a static permittivity of 11.8 to 16.1 by axis, from our DFT code's perturbation theory with r²SCAN. That functional gives this crystal a direct gap of only 0.28 eV, so the permittivity is a rough one, from a coarse k-mesh that avoids the points of high symmetry.", "VASP then ran HSE06 on two of the defect's structures and on the perfect cell, with the atoms held. Those are the states that were stable in r²SCAN or might become so, and the hybrid hasn't tested any other charge. The valence-band top is the perfect cell's highest level, moved by r²SCAN's step from its k-point to the true top, and the gap of 1.0 eV is HSE06's by our DFT code. These values leave out spin–orbit coupling, which narrows the ground state's gap by 0.03 eV.", "As the Fermi level rises through the gap, the defect's charge goes from +1 to 0. (+1/0) is shallow: no deeper state of its electron was found, and a hydrogen-like model with a calculated band mass of 0.12 free-electron masses binds it by under 0.01 eV. No negative state was found to be stable in the gap.", "Counting from the valence-band top, the study from r²SCAN's energies, in the same gap, has (+1/0) shallow, under 0.01 eV from the conduction-band bottom by a hydrogen-like model.", "At a charge of +1, it has 1 S at 1.37 Å, and one Cu atom has moved 0.8 Å away from it.", "In HSE06 some of the charge is in a band at a charge of 0, so that state is left out.", "These further numbers aren't settled. A state at a charge of 0 isn't counted, since some of the charge is in a band. If it is counted, then by HSE06's own states, at +1 and 0, (+1/0) lies 0.73 eV inside the conduction band. The energy of so spread an electron depends on the cell. At its one k-point, the perfect crystal's lowest empty level lies 1.00 eV above the conduction-band bottom, and the electron gains up to 0.13 eV by exchange with itself."]}, "run_times": {"this_property": ["Our DFT code, r²SCAN single point (8 atoms, 4×4×4 k-mesh): 8 s on 4 vCPUs (Intel Xeon Platinum 8488C).", "Our DFT code, HSE06 single point with band energies (8 atoms, 5×5×5 k-mesh, bands at 1 k-point): 70 s on 16 vCPUs (AMD EPYC).", "Our DFT code, r²SCAN single point with band energies (8 atoms, 5×5×5 k-mesh, bands at 4 k-points): 10 s on 4 vCPUs (AMD EPYC).", "Our DFT code, r²SCAN DFPT permittivity and Born charges with their ground state (8 atoms, 4×4×4 k-mesh): 6.6 min on 4 vCPUs (AMD EPYC).", "Our DFT code, r²SCAN DFPT Γ-point phonons with their ground state (8 atoms, 4×4×4 k-mesh): 6.0 min on 16 vCPUs (AMD EPYC).", "pydefect, finite-size charge corrections, 13 runs: 1 to 3 s each on 4 vCPUs (AMD EPYC), summing to 28 s.", "Its runs, timed or not, include those on the perfect crystal, and the semilocal search for the defect's structures."]}}